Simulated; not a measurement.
{"formula": "Ba2Ca2BiPO", "space_group": "I4mm", "property": "spin–orbit splittings at the band edges", "method": {"name": "r²SCAN with spin–orbit coupling", "program": "dft", "known_error": "In our tests on 11 semiconductors with no atom heavier than tellurium, r²SCAN's split-off energies were typically 5% under the measured ones (in Carrier and Wei, arXiv:cond-mat/0403409), while its gaps are usually too narrow, and its spin splittings have had only one test against measurement (Sakano et al., arXiv:1205.3005)."}, "notes": ["The bands, and so the gap, were made self-consistent with spin–orbit coupling, with no atom moved.", "Coordinates of k are in the reciprocal axes of the conventional cell.", "The remaining notes are on the crystal's structure and ground state.", "The ground state's two gaps alone don't show whether spin–orbit coupling has inverted the bands.", "Without spin–orbit coupling, the gap in r²SCAN+rVV10 of a compound of Pb, Bi or Po can be far wider than the real one, as it is in PbTe and Bi₂Te₃.", "With spin–orbit coupling a gap in r²SCAN+rVV10 is usually too narrow, unless the bands are inverted, so it needn't be nearer the real one than the gap without."], "caution": "Some of these results are doubtful; see the notes after them.", "structure": {"cell": {"a": 4.769, "c": 17.398}, "sites": [["Ba", "2a", 0, 0, 0], ["Ba", "2a", 0, 0, 0.3401], ["Ca", "4b", 0, 0.5, 0.1563], ["Bi", "2a", 0, 0, 0.7905], ["P", "2a", 0, 0, 0.5407], ["O", "2a", 0, 0, 0.1526]], "relaxed_in": "r²SCAN+rVV10", "starting_structure": "a calculated one from the Open Quantum Materials Database"}, "values": {"r²SCAN_gap_without_the_coupling_eV": 0.63, "r²SCAN_gap_with_the_coupling_eV": 0.19, "valence_top_at": "zone-boundary point k = (0, 0, 1)", "conduction_bottom_at": "zone-boundary point k = (0, 0, 1)", "valence_spin_splitting_meV": 0, "valence_spin_splitting_coefficient_α_eV_Å": 0.19, "conduction_spin_splitting_meV": 0, "conduction_spin_splitting_coefficient_α_eV_Å": 0.18}, "ground_state": {"method": "r²SCAN+rVV10", "program": "dft", "energy_above_hull_meV_per_atom": 21, "magnetic_order": "none"}, "notes_on_the_results": {"notes": ["In so narrow a gap the coupling may have inverted the bands, which this calculation doesn't check.", "r²SCAN's gap with the coupling, 0.19 eV, is well under HSE06's with spin–orbit coupling, 0.36, which can make the spin splittings many times too large.", "Without the coupling, neither edge is a threefold level that lies clear of the other bands, so no split-off energy is given.", "Spins at the valence edge: the band's two branches lie within 1 meV of each other. Near the zone-boundary point k = (0, 0, 1) they part by 2αk, with a linear coefficient α of 0.19 eV Å across [0 0 1] and next to nothing along it. The two branches carry next to no spin.", "Spins at the conduction edge: the band's two branches lie within 1 meV of each other. Near the zone-boundary point k = (0, 0, 1) they part by 2αk, with a linear coefficient α of 0.18 eV Å across [0 0 1] and next to nothing along it. The spins circle round the point at right angles to k, in Rashba's pattern. Their component along any one axis makes up at most 50% of their squared length, with each direction of k weighted by its splitting squared. Rashba's pattern makes up 100% of the spins' squared length, with the same weights."]}, "run_times": {"this_property": ["r²SCAN single point, 2 runs (7 atoms): 8 s (75 k-points) and 14 s (243 k-points) on 4 vCPUs (AMD EPYC).", "r²SCAN single point with band energies, 6 runs (7 atoms, 147 k-points): from 11 s (bands at 6 k-points) to 19 s (bands at 66 k-points) on 4 vCPUs (AMD EPYC), summing to 79 s.", "r²SCAN+SOC single point with band energies (7 atoms, 72 k-points, with a search for the band edges over many further k-points): 24 s on 16 vCPUs (AMD EPYC).", "Together these used 13 vCPU-minutes."]}}